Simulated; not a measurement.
{"formula": "RbBi(SeO4)2", "space_group": "P-3", "property": "relaxed structure and formation energy", "method": {"name": "r²SCAN", "program": "dft", "known_error": "On oxides and halides in our tests, it missed measured formation enthalpies by 0.07 eV per atom and volumes by 1% on average. Its competing phases and elements may have used any of our builds. Put on one zero, their energies agreed within 0.13 meV per atom in nine of ten, but about one magnetic run in fifty ended in another state."}, "notes": ["The values with spin–orbit coupling rest on a further run, with no atom moved. All the others leave it out. In our tests on four compounds of Pb, formation energies lay 0.12 eV per atom below measured enthalpies on average without the coupling, and 0.03 below with it.", "The hull is built from a list of measured and predicted phases of these elements, in the same method. Most of those were relaxed by a learned potential and then loosely by DFT, which in a few left the potential's cell as it was.", "Without spin–orbit coupling, which lowers free atoms of Tl, Pb, Bi and Po, the cohesive energy is too high.", "A label such as O1 counts that element's sites, in the structure's order.", "The formation energy is relative to bcc Rb, rhombohedral Bi, trigonal Se and O₂ molecules.", "With spin–orbit coupling a gap in r²SCAN is usually too narrow, so it needn't be nearer the real one than the gap without."], "caution": "Some of these results are doubtful; see the notes after them.", "structure": {"cell": {"a": 5.294, "c": 8.829}, "sites": [["Rb", "1a", 0, 0, 0], ["Bi", "1b", 0, 0, 0.5], ["Se", "2d", "1/3", "2/3", 0.2668], ["O", "2d", "1/3", "2/3", 0.0838], ["O", "6g", 0.0486, 0.3642, 0.3322]], "relaxed_in": "r²SCAN", "before_relaxation": {"source": "a calculated one, made by putting other elements into a structure from the Materials Project or the Crystallography Open Database and relaxing it with the learned potential PET-OMat", "space_group": "P-3", "cell": {"a": 5.373, "c": 9.383}, "sites": [["Rb", "1a", 0, 0, 0], ["Bi", "1b", 0, 0, 0.5], ["Se", "2d", "1/3", "2/3", 0.2777], ["O", "2d", "1/3", "2/3", 0.1021], ["O", "6g", 0.0506, 0.3603, 0.3395]]}}, "values": {"formation_energy_eV_per_atom": -1.095, "energy_above_hull_meV_per_atom": 25, "cohesive_energy_eV_per_atom": 3.66, "band_gap_eV": 3.84, "gap_is_direct": false, "least_direct_gap_eV": 3.95, "density_g_per_cm3": 4.5, "volume_Å3_per_atom": 17.86, "magnetic_order": "none", "formation_energy_with_spin_orbit_eV_per_atom": -1.046, "band_gap_with_spin_orbit_eV": 3.4, "least_direct_gap_with_spin_orbit_eV": 3.51, "dimensions_of_bonding": 3, "is_polar": false, "nearest_neighbours_Å": {"Se–O": 1.62, "Bi–O": 2.34, "Rb–O": 3.14}, "neighbours": {"Rb": "12 O (6 at 3.14 and 6 at 3.45 Å)", "Bi": "6 O at 2.34 Å [BiO₆ octahedron, angles 84 to 96°]", "Se": "4 O (1 at 1.62 and 3 at 1.66 Å) [SeO₄ tetrahedron]", "O1": "1 Se at 1.62 Å and 3 Rb at 3.14 Å", "O2": "1 Se at 1.66 Å, 1 Bi at 2.34 Å (Se–O–Bi 133°) and 1 Rb at 3.45 Å"}, "shortest_distances_of_other_pairs_Å": {"Rb–Se": 3.86}, "lowest_mixture_of_other_formulas": [{"formula": "Bi2O(SeO4)2", "space_group": "P-1", "share_of_atoms": 0.542, "formation_energy_eV_per_atom": -0.986, "structure_is_by_analogy": true}, {"formula": "Rb2Se2O7", "space_group": "C2/c", "share_of_atoms": 0.458, "formation_energy_eV_per_atom": -1.21, "structure_is_from": "the Materials Project"}], "energy_above_that_mixture_meV_per_atom": -7}, "notes_on_the_results": {"notes": ["DFT reaches this structure both by itself and after a learned potential has taken the relaxation's first steps. No distortion of lower symmetry was looked for, except any that an order of spins or orbitals brings, so the crystal may be unstable against one.", "Through its 6 O, Bi shares corners with 6 Se. Through its 4 O, Se shares corners with 3 Bi. That count leaves out Rb.", "The crystal lies 25 meV per atom above another structure of this formula, one built by analogy with a form of RbLaSe₂O₈, in space group P2_1/c. That structure has a formation energy of −1.121 eV per atom and 15.7 Å³ per atom, and is listed with 48 atoms in its primitive cell. On its own mesh of k-points, that structure's gap is 4.1 eV in r²SCAN.", "No moments survive from a start with parallel spins.", "The band gap is indirect, from a point near k = (0.36, −0.31, 0.17) to A. The least direct gap lies at A. Here k is in the reciprocal axes of the conventional cell.", "Without spin–orbit coupling, a wide gap in r²SCAN of an oxide of Bi is typically within about 10% of the measured edge of absorption."]}, "run_times": {"relaxation_and_ground_state": ["The learned potential PET-MAD, first guess at the structure, which DFT may not use (12 atoms): 15 s on 4 vCPUs (AMD EPYC).", "r²SCAN single point, 4 runs (12 atoms): from 5 s (36 k-points) to 21 s (192 k-points) on 4 vCPUs, summing to 44 s.", "r²SCAN relaxation, 2 runs (12 atoms): 10 s (48 k-points, 7 steps) and 12 s (36 k-points, 6 steps) on 4 vCPUs (Intel Xeon 6975P-C).", "r²SCAN single point with band energies, 3 runs (12 atoms, 48 k-points): from 10 s (bands at 22 k-points) to 16 s (bands at 53 k-points) on 4 vCPUs (Intel Xeon), summing to 37 s.", "r²SCAN+SOC single point with band energies, 2 runs (12 atoms, 36 k-points): 15 s (bands at 9 k-points) and 25 s (with a search for the band edges over many further k-points) on 4 vCPUs.", "Together these used 11 vCPU-minutes."]}}